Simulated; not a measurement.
{"formula": "Na2Mg3Cl8", "space_group": "R-3m", "property": "Bader charges", "method": {"name": "r²SCAN, with Bader's analysis of the density", "program": "our DFT code", "known_error": "In our tests on over 100 crystals, our DFT code's and VASP's mean charges of an element differed by 0.01 e in the median, and by about 0.3 e at most, in perchlorates, where our DFT code's match a calculation with all the electrons."}, "notes": ["A Bader charge is not an oxidation state: in a salt it's usually smaller, and in an alloy it also counts how the atoms share the space.", "Our own script averages the atoms' charges, and gives any maximum of the density on a bond between two like atoms of a non-metal or metalloid to those atoms.", "The remaining notes are on the crystal's structure and ground state.", "The gap of a halide in r²SCAN is typically 25 to 35% too narrow, by our tests."], "structure": {"cell": {"a": 7.353, "c": 19.523}, "sites": [["Na", "6c", 0, 0, 0.3417], ["Mg", "9d", 0.5, 0, 0.5], ["Cl", "6c", 0, 0, 0.0963], ["Cl", "18h", 0.1585, 0.8415, 0.2388]], "relaxed_in": "r²SCAN", "starting_structure": "a calculated one, made by putting other elements into a structure from the Materials Project or the Crystallography Open Database and relaxing it with the learned potential PET-OMat"}, "values": {"mean_charges_e": {"Na": 0.89, "Mg": 1.74, "Cl": -0.88}, "mean_basin_volumes_Å3": {"Na": 9.7, "Mg": 5.5, "Cl": 32.3}}, "ground_state": {"method": "r²SCAN", "program": "our DFT code", "energy_above_hull_meV_per_atom": 1, "magnetic_order": "none"}, "notes_on_the_results": {"notes": ["The basins leave out 3% of the cell, where the density is under 0.001 electrons per bohr³."]}, "run_times": {"this_property": ["Our DFT code, r²SCAN single point with Bader charges (13 atoms, 5×5×5 k-mesh): 14 s on 4 vCPUs (Intel Xeon)."]}}